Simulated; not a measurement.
{"formula": "LaYPSe", "space_group": "R3m", "property": "plasma frequency and Fermi velocity", "method": {"name": "r²SCAN+rVV10", "program": "The DFT code and BoltzTraP2 26.3.1", "known_error": "In our tests on 28 metals, its plasma frequencies missed the measured ones by 13% in the median and were mostly too high, most of all in the magnets Fe and FeSn, at 1.7 and 2.6 times the measured."}, "notes": ["BoltzTraP2 interpolated the bands from 512 irreducible k-points. The sums over the Fermi surface are at 300 K, without spin–orbit coupling. The plasma frequency is Drude's, unscreened. All electrons are taken to have one mean free path λ, which isn't calculated. Correlations that make electrons heavier are left out."], "structure": {"cell": {"a": 4.13, "c": 20.675}, "sites": [["La", "3a", 0, 0, 0], ["Y", "3a", 0, 0, 0.4879], ["P", "3a", 0, 0, 0.7494], ["Se", "3a", 0, 0, 0.2385]], "relaxed_in": "r²SCAN+rVV10", "starting_structure": "a calculated one from the Alexandria database"}, "values": {"plasma_frequency_eV": 4.28, "rms_fermi_velocity_1e5_m_per_s": 7.03, "resistivity_times_mean_free_path_1e-16_ohm_m2": 19.5, "lowest_plasma_frequency_eV": 3.9, "highest_plasma_frequency_eV": 4.45, "resistivity_times_mean_free_path_along_best_axis_1e-16_ohm_m2": 18.2, "resistivity_times_mean_free_path_along_worst_axis_1e-16_ohm_m2": 22.8}, "ground_state": {"method": "r²SCAN+rVV10", "program": "dft", "energy_above_hull_meV_per_atom": 16, "magnetic_order": "none"}, "notes_on_the_results": {"notes": ["The plasma frequency is 4.45 eV in the ab plane and 3.90 along c, with a root mean square of 4.28. On their own k-mesh, these sums have 0.36 states per eV and atom at the Fermi level.", "The resistivity times λ is 18.2 × 10⁻¹⁶ Ω m² in the ab plane and 22.8 along c, with a harmonic mean of 19.5."]}, "run_times": {"this_property": ["r²SCAN+rVV10 single point with band energies, 4 runs (4 atoms, 500 k-points): from 12 s (bands at 98 k-points) to 24 s (bands at 320 k-points) on 4 vCPUs (AMD EPYC), summing to 66 s.", "r²SCAN+rVV10 single point with band energies (4 atoms, 500 k-points, bands at 512 k-points): 9 s on 16 vCPUs (AMD EPYC).", "BoltzTraP2, band interpolation and Boltzmann transport, 3 runs (4 atoms, 2 bands): from 4 s (213 irreducible k-points) to 5 s (98 irreducible k-points) on 4 vCPUs (AMD EPYC), summing to 13 s.", "Together these used 7.7 vCPU-minutes."]}}